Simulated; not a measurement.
{"formula": "YMg", "space_group": "Pm-3m", "property": "the elastic constants, and the bulk, shear and Young's moduli", "method": {"name": "small strains, starting from the crystal as relaxed in optB86b-vdW", "program": "VASP 6.6.1", "run_in": "optB86b-vdW", "as_run": ["VASP strained the relaxed crystal, in optB86b-vdW."], "in_general": "The cell is strained slightly along each independent direction, its atoms are relaxed, and the elastic constants are read from the stresses, in the ground state's own method and magnetic order. The moduli are Hill's means for a dense polycrystal at 0 K. They say how a perfect crystal gives at first, and nothing of when it yields or breaks. Our DFT code, VASP or ABINIT gives the forces and stresses, and our own scripts fit the constants to them. Outside our DFT code they also relax the atoms, and they correct VASP's stress for its cutoff."}, "notes": ["VASP strained the relaxed crystal, in optB86b-vdW."], "caution": "Some of these results are doubtful; see the notes after them.", "values": {"bulk_modulus_in_GPa": 42, "shear_modulus_in_GPa": 21, "Young's_modulus_in_GPa": 55}, "structure": {"cell": {"a": 3.774}, "sites": [["Y", "1a", 0, 0, 0], ["Mg", "1b", 0.5, 0.5, 0.5]], "relaxed_in": "optB86b-vdW", "starting_structure": "a measured one from the Crystallography Open Database"}, "notes_on_the_results": {"notes": ["Elastic constants in GPa (atoms relaxed under strains of about 2%): C₁₁ = 52.8, C₁₂ = 36.2, C₄₄ = 39.6.", "A polycrystal, by Hill's mean: bulk modulus 41.7 GPa, shear modulus 21.4 GPa, Young's modulus 54.9 GPa, Poisson's ratio 0.28. The crystal is so anisotropic that the mean is only a rough guide, since Reuss's and Voigt's bounds put the shear modulus between 15.8 and 27.1 GPa."]}, "run_times": {"this_calculation": ["The learned potential PET-OMat, finite-difference Hessian to precondition DFT's relaxation, 2 runs (2 atoms): 1 s each on 4 vCPUs (AMD EPYC).", "VASP, optB86b-vdW relaxation in a fixed cell for the elastic constants, 2 runs (2 atoms, 22×22×22 k-mesh, 1 step): 2.8 to 3.1 min each on 16 vCPUs (AMD EPYC).", "Together these used 94 vCPU-minutes."]}}